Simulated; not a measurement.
{"formula": "Al4C3", "space_group": "R-3m", "property": "point defect", "of": {"defect": "B on C's site", "site": ["C", "3a", 0, 0, 0]}, "method": {"name": "r²SCAN supercell at one k-point, searched from several starting structures in PBEsol, corrected for its size, and set against HSE06's band edges", "program": "VASP 6.6.1, with our DFT code for the band edges and the permittivity, and pydefect 0.10.1 for the correction", "known_error": "Twenty-four acceptors' levels were 0.26 eV from measured ones on average, and mostly too deep; formation energies were 0.5 eV off for Schottky and Frenkel pairs, nearly all in halides, and a like calculation of neutral oxygen vacancies was 0.8 eV off."}, "notes": ["Aligned by the mean electrostatic potential, HSE06's valence-band top lies 0.50 eV below r²SCAN's, and its conduction-band bottom 0.04 eV below r²SCAN's, whose gap is 1.70 eV with the supercell's settings. Unless it is said below, a deep level stays put while those edges move, so its depth changes by that edge's shift.", "Only the nearest neighbours are listed, so longer bonds may be left out.", "The remaining notes are on the crystal's structure and ground state.", "The gap in r²SCAN is typically 20 to 30% too narrow, by our tests."], "structure": {"cell": {"a": 3.337, "c": 24.948}, "sites": [["Al", "6c", 0, 0, 0.1301], ["Al", "6c", 0, 0, 0.2935], ["C", "3a", 0, 0, 0], ["C", "6c", 0, 0, 0.2168]], "relaxed_in": "r²SCAN", "starting_structure": "a measured one from the Crystallography Open Database"}, "values": {"host_band_gap_eV": 2.16, "stable_charges": [0, -1], "transition_levels": [{"charges": "0/-1", "above_valence_band_eV": 0.09, "below_conduction_band_eV": 2.07, "kind": "shallow acceptor"}], "formation_energy_with_fermi_level_at_valence_band_top_eV": {"0": 1.09, "-1": 1.18}, "formation_energy_with_fermi_level_in_mid_gap_eV": 0.1, "growth_for_these_energies": {"favours_the_defect": "most", "chemical_potentials_from_elements_at_0_K_eV": {"B": -0.17, "C": -0.28}, "in_equilibrium_with": ["solid Al₃BC from our own calculations", "solid Al₃BC₃ from the Materials Project"]}}, "ground_state": {"method": "r²SCAN", "program": "our DFT code", "energy_above_hull_meV_per_atom": 0, "magnetic_order": "none"}, "notes_on_the_results": {"notes": ["Charges from +1 to −1 were calculated, in a supercell of 63 atoms whose images lie 9.8 Å apart. There, at one k-point, VASP relaxed seven defect structures with PBEsol, and then, with r²SCAN, the best at each charge that the defect held. A relaxation stops, often at its first step in the second functional, once it is predicted to gain under 4 meV more in the first or 8 meV in the second, and that gain is counted. One that runs out of steps may have up to 50 meV left. The size correction (after Kumagai and Oba) uses a static permittivity of 15.3 to 17.1 by axis. Of two sites it is on the one that is lowest at a charge of −1, by 2.23 eV in PBEsol. Its other charges were started only there, and on another site its levels may differ.", "The level (0/−1) is shallow: no deeper state of its hole was found by a search that began in PBEsol, and a hydrogen-like model with a calculated band mass of 1.7 free-electron masses binds it by roughly 0.092 eV.", "At a charge of −1, it has 6 Al at 2.16 Å, where C had 6 Al at 2.17 Å.", "With the Fermi level less than 0.97 eV below the conduction-band bottom its energy is below zero, so it would form until it had pushed the Fermi level back."]}, "run_times": {"this_property": ["Our DFT code, r²SCAN single point (7 atoms, 121 k-points): 3 s on 4 vCPUs (AMD EPYC).", "Our DFT code, HSE06 single point with band energies (7 atoms, 121 k-points, bands at 3 k-points): 17 s on 16 vCPUs (AMD EPYC).", "Our DFT code, r²SCAN single point with band energies (7 atoms, 432 k-points, bands at 4 k-points): 2 s on 4 vCPUs (AMD EPYC).", "Our DFT code, r²SCAN DFPT Γ-point phonons, permittivity and Born charges with their ground state (7 atoms, 256 k-points, 256-point k-mesh for the field's response in a reduced basis): 94 s on 16 vCPUs (Intel Xeon).", "pydefect, finite-size charge corrections, 8 runs: 2 to 3 s each on 4 vCPUs, summing to 19 s.", "Its runs, timed or not, include those on the perfect crystal, and any on an element, but not those behind its hull of competing phases."]}}